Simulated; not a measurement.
{"reaction": "ZnMe2(SMe2) → ZnMe2 + Me2S", "what": "Loss of SMe2 from (dimethyl sulfide)dimethylzinc as a neutral molecule, in the gas", "ligands": {"Me": "methyl", "SMe2": "dimethyl sulfide"}, "about": "Each species is calculated as one uncharged molecule in vacuum, in its lowest form found, whatever its form in a real solid, liquid or vapour. Molecules are chosen to fill series, and some have never been made.", "series": ["Loss of L from ZnMe2L as a neutral molecule, in the gas", "Loss of SMe2 from Zn(SMe2)Z2 as a neutral molecule, in the gas"], "method": {"program": "The DFT code, in Gaussian basis sets, with all electrons and scalar relativity (X2C).", "structures": "Shapes, conformers and spins were searched with the learned potential OrbMol-v2. The lowest few of each spin were then relaxed in PBE0-D3(BJ), which also gave the harmonic vibrations. That used x2c-TZVPPall on C and H, and the energies' basis on other atoms.", "energies": "Single points on those structures, each with a search for lower electronic states, in x2c-TZVPPall (quadruple zeta from K on) with added diffuse functions, and with no counterpoise correction. Open shells are unrestricted, and so is a singlet where that lowers it. Each species has the spin that is lowest in ωB97M-V, which is the main method. ωB97M(2) is a double hybrid.", "CCSD(T)": "On restricted Hartree–Fock orbitals, in x2c-TZVPPall, plus MP2's change on going to x2c-QZVPPall with added diffuse functions. Hf to Hg instead have cc-pwCVTZ-PP and cc-pwCVQZ-PP, with core potentials. The valence is correlated, with any shells just under it, and the rest is frozen. It isn't extrapolated to a complete basis.", "thermal_terms": "An ideal gas at 1 bar, of rigid rotors with PBE0-D3(BJ)'s unscaled harmonic vibrations. The entropy of modes under about 100 cm⁻¹ is damped by Grimme's formula. Only one conformer counts, so entropies and free energies of floppy molecules are rough. All the methods share these terms, and the spin–orbit shift.", "charges_and_bond_orders": "Intrinsic charges and spin populations come from the DFT code's own form of intrinsic atomic orbitals, and bond orders are Wiberg–Mayer indices in similar orbitals.", "spin_orbit_coupling": "Only degenerate radicals' first-order lowering is counted, from their PBE0 orbitals, or for a free atom from the DFT code's built-in PBE atom."}, "check_against_measurements": "This reaction counts as unchecked, as the check had too few cases like it. On 25 measured binding enthalpies of neutral ligands (mostly CO on transition metals, and amines and ethers on group 13), ωB97M-V is off by a mean of 13 kJ/mol (12%), and misses the marks that were set beforehand.", "check_of_the_search": "Of 139 random reactions that were searched again, with 2.5 times the effort and other random starts, 0 of 263 species and 2 of 32 saddles came out over 4 kJ/mol lower. The largest fall in a barrier was 41 kJ/mol (13%). The reaction enthalpies moved by a mean of 0.1 kJ/mol (0.04%). That leaves out 1 whose repeat hadn't ended.", "products_less_reactants": {"enthalpy_at_298_K_kJ_per_mol": {"ωB97M-V": 22.0, "PBE0-D3(BJ)": 24.5, "r²SCAN-D4": 25.6, "ωB97M(2)": 22.4, "CCSD(T)": 24.3}, "agreement": "The 5 values agree on its sign. They span 4 kJ/mol, or 16% of ωB97M-V's.", "its_parts_kJ_per_mol": {"ωB97M-V electronic energy": 27.2, "spin–orbit shift": 0.0, "PBE0-D3(BJ) zero-point energy": -3.4, "heating to 298 K": -1.8}, "PBE0-D3(BJ)_entropy_at_298_K_J_per_mol_K": 131, "ωB97M-V_Gibbs_energy_at_1_bar_kJ_per_mol": {"298 K": -17, "500 K": -46, "700 K": -74}, "D3(BJ)_dispersion's_part_of_PBE0's_value_kJ_per_mol": 14.2}, "the_broken_bond_in_PBE0-D3(BJ)": {"ligand": "SMe2", "distances_Å": {"Zn–S": 2.801}, "bond_order": 0.07, "relaxed_force_constant_N_per_m": 13, "ligand's_intrinsic_charge_e": 0.03, "ligand's_Bader_charge_e": 0.06, "electronic_energy_to_part_the_unrelaxed_fragments_kJ_per_mol": 36, "their_relaxation_afterwards_kJ_per_mol": {"the rest": -6, "the ligand": 0}}, "ceilings_on_the_rate": {"method": "A rough ceiling, as no path was searched: the equilibrium constant, times the rate at which the two products would rejoin if every collision of hard spheres 5 Å across did so, and at most kT/h. A barrier to rejoining, a change of spin or the need to line up makes the real rate lower, perhaps by powers of ten. It's the forward rate alone, in the high-pressure limit, so a small molecule at a reactor's pressure can be far slower, and a surface far faster. The rates aren't checked against measurements, and an error of 10 kJ/mol changes one 8-fold at 300 °C. The methods share their entropies, whose error can be tenfold too, and isn't in the spread.", "200 °C": "In every method it's at the cap that kT/h sets, 10^13.0 per s, so the energies don't limit it.", "300 °C": "In every method it's at the cap that kT/h sets, 10^13.1 per s, so the energies don't limit it.", "400 °C": "In every method it's at the cap that kT/h sets, 10^13.1 per s, so the energies don't limit it."}, "species": [{"species": "ZnMe2(SMe2)", "name": "(dimethyl sulfide)dimethylzinc", "formula": "C4H12SZn", "spin": "singlet", "starts_relaxed": {"by the learned potential": 40, "by DFT, until clearly higher": 6}, "in_PBE0-D3(BJ)": {"bonds_to_the_centre": [{"ligand": "Me", "count": 2, "distances_Å": {"Zn–C": 1.944}, "bond_order": 0.54, "relaxed_force_constant_N_per_m": 210, "ligand's_intrinsic_charge_e": -0.61}, {"ligand": "SMe2", "count": 1, "distances_Å": {"Zn–S": 2.801}, "bond_order": 0.07, "relaxed_force_constant_N_per_m": 13, "ligand's_intrinsic_charge_e": 0.03}], "angles_degrees": {"C–Zn–C": [167], "C–Zn–S": [96, 97]}, "centre's_charge_e": {"intrinsic": 1.2, "Bader": 0.83}, "dipole_moment_D": 2.88, "highest_filled_level_eV": -6.66, "orbital_gap_eV": 6.27, "zero_point_energy_kJ_per_mol": 386.8, "entropy_at_298_K_J_per_mol_K": 456, "strongest_harmonic_infrared_bands_[cm⁻¹,km/mol]": [[596, 40], [703, 138], [3030, 45], [3105, 38], [3117, 46]], "atoms_Å": "Zn 0.000 0.000 0.000; C 1.163 1.347 -0.782; H 2.218 1.089 -0.650; H 0.990 1.466 -1.854; H 1.005 2.322 -0.313; C -1.267 -1.433 0.348; H -1.989 -1.143 1.117; H -0.760 -2.336 0.700; H -1.831 -1.707 -0.547; C 2.500 0.789 2.506; S 0.754 0.404 2.668; C 0.850 -1.291 3.251; H 2.567 1.798 2.102; H 2.993 0.756 3.477; H 2.987 0.102 1.814; H -0.172 -1.657 3.331; H 1.327 -1.335 4.229; H 1.392 -1.916 2.541"}}, {"species": "ZnMe2", "name": "dimethylzinc", "formula": "C2H6Zn", "spin": "singlet", "starts_relaxed": {"by the learned potential": 16, "by DFT, until clearly higher": 1}, "in_PBE0-D3(BJ)": {"bonds_to_the_centre": [{"ligand": "Me", "count": 2, "distances_Å": {"Zn–C": 1.926}, "bond_order": 0.55, "relaxed_force_constant_N_per_m": 230, "ligand's_intrinsic_charge_e": -0.59}], "angles_degrees": {"C–Zn–C": [180]}, "centre's_charge_e": {"intrinsic": 1.17, "Bader": 0.82}, "dipole_moment_D": 0.0, "highest_filled_level_eV": -7.19, "orbital_gap_eV": 6.86, "zero_point_energy_kJ_per_mol": 184.7, "entropy_at_298_K_J_per_mol_K": 304, "strongest_harmonic_infrared_bands_[cm⁻¹,km/mol]": [[620, 48], [718, 102], [1207, 9], [3038, 32], [3121, 50]], "atoms_Å": "Zn 0.000 0.000 0.000; C 0.203 0.789 -1.746; H 0.843 1.673 -1.708; H 0.653 0.083 -2.448; H -0.763 1.095 -2.156; C -0.202 -0.788 1.746; H -1.200 -0.601 2.151; H -0.056 -1.871 1.712; H 0.525 -0.378 2.451"}}, {"species": "Me2S", "name": "dimethyl sulfide", "formula": "C2H6S", "smiles": "CSC", "spin": "singlet"}], "run_times": ["search over shapes, conformers and spins, with the learned potential OrbMol-v2, 3 runs (9 to 18 atoms): 14 to 151 s each on 4 vCPUs (AMD EPYC).", "PBE0-D3(BJ) relaxations and vibrations, in the DFT code (18 atoms): 310 s on 8 vCPUs (AMD EPYC).", "single points in four functionals, with PBE0's charges and bond orders, in the DFT code (18 atoms): 105 s on 8 vCPUs (AMD EPYC).", "PBE0-D3(BJ) relaxations and vibrations, in the DFT code, 2 runs (9 atoms): 12 to 27 s each on 4 vCPUs (AMD EPYC).", "single points in four functionals, with PBE0's charges and bond orders, in the DFT code, 2 runs (9 atoms): 24 to 29 s each on 4 vCPUs (AMD EPYC).", "CCSD(T) in a triple-zeta basis, and MP2 in a quadruple-zeta one, in the DFT code (18 atoms): 340 s on 16 vCPUs (AMD EPYC).", "CCSD(T) in a triple-zeta basis, and MP2 in a quadruple-zeta one, in the DFT code, 2 runs (9 atoms): 10 to 18 s each on 8 vCPUs (AMD EPYC).", "PBE0-D3(BJ) single points of the two unrelaxed fragments, in the DFT code (9 atoms): 8 s on 4 vCPUs (AMD EPYC)."]}